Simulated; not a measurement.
{"formula": "C4H8CdO6", "space_group": "P2_1/c", "property": "relaxed structure and formation energy", "method": {"name": "r²SCAN+rVV10", "program": "dft", "known_error": "On molecular and organic crystals with hydrogen in our tests, none with a Hubbard U, it put 14 formation energies 0.1 eV per atom below their measured enthalpies, and made volumes 5% too small, on average. Its competing phases and elements may have used any of our builds. Put on one zero, their energies agreed within 0.13 meV per atom in nine of ten, but about one magnetic run in fifty ended in another state."}, "notes": ["The hull is built from a list of measured and predicted phases of these elements, in the same method. Most of those were relaxed by a learned potential and then loosely by DFT, which in a few left the potential's cell as it was.", "The formation energy leaves out zero-point energy, which matters with so much hydrogen.", "An organic compound can lie far above the hull and still keep, since its bonds change only over high barriers.", "The groups are judged by their atoms' distances, and leave out bonds to metals.", "A label such as H1 counts that element's sites, in the structure's order.", "The formation energy is relative to hcp Cd, H₂ molecules, graphite and O₂ molecules.", "Our list of phases has no other structure of this formula, so none was compared.", "The gap in r²SCAN+rVV10 is typically 20 to 30% too narrow, by our tests."], "values": {"formation_energy_eV_per_atom": -0.876, "energy_above_hull_meV_per_atom": 73, "cohesive_energy_eV_per_atom": 4.45, "band_gap_eV": 4.99, "gap_is_direct": false, "least_direct_gap_eV": 5.04, "density_g_per_cm3": 2.42, "volume_Å3_per_atom": 9.54, "magnetic_order": "none", "covalent_groups_of_non_metals_per_formula_unit": {"H2O": 2, "C4H4O4": 1}, "dimensions_of_bonding": 2, "is_polar": false, "nearest_neighbours_Å": {"H–O": 0.97, "H–C": 1.09, "C–O": 1.25, "Cd–O": 2.27}, "neighbours": {"Cd": "7 O at 2.27 to 2.66 Å", "H1": "1 O at 0.97 Å, facing 1 O at 2.16 Å (O–H···O 161°)", "H2": "1 O at 0.98 Å, facing 1 O at 1.76 Å (O–H···O 167°)", "H3, H5, H7 and H8": "1 C at 1.09 to 1.10 Å", "H4 and H6": "1 O at 0.98 to 1.00 Å, facing 1 O at 1.66 to 1.73 Å (O–H···O 175 to 177°)", "C1 and C4": "2 O at 1.25 to 1.28 Å (121° apart) and 1 C at 1.50 to 1.51 Å", "C2 and C3": "2 H at 1.09 to 1.10 Å (105° apart) and 2 C at 1.50 to 1.51 Å (C–C–C 114 to 115°)", "O1 and O6": "1 C at 1.25 to 1.26 Å and 1 Cd at 2.42 to 2.66 Å (C–O–Cd 85 to 89°)", "O2 and O4": "2 H at 0.97 to 1.00 Å (105 to 106° apart) and 1 Cd at 2.30 to 2.31 Å", "O3": "1 C at 1.28 Å and 2 Cd at 2.27 and 2.33 Å", "O5": "1 C at 1.27 Å and 1 Cd at 2.29 Å (C–O–Cd 95°)"}, "shortest_distances_of_other_pairs_Å": {"Cd–C": 2.71, "Cd–Cd": 3.64}, "lowest_mixture_of_other_formulas": [{"formula": "H2O", "space_group": "R-3", "share_of_atoms": 0.553, "formation_energy_eV_per_atom": -1.067, "structure_is_from": "the Materials Project"}, {"formula": "C", "share_of_atoms": 0.184}, {"formula": "CdCO3", "space_group": "R-3c", "share_of_atoms": 0.132, "formation_energy_eV_per_atom": -1.547, "structure_is_from": "the Materials Project"}, {"formula": "Cd(OH)2", "space_group": "Cm", "share_of_atoms": 0.132, "formation_energy_eV_per_atom": -1.19, "structure_is_from": "the Materials Project"}], "energy_above_that_mixture_meV_per_atom": 73}, "measured": ["Measured at an unlisted temperature: a = 7.713 Å, b = 12.231 Å, c = 8.056 Å and β = 94.71° (Liu, Acta Crystallographica E, 2009; COD 2221586). The relaxed volume is 4.3% smaller. In the measured cell, the relaxed fractional coordinates put every atom but H within 0.16 Å of its measured place, and every H within 0.29 Å. A measured place of H is often rough, above all where it was found with X-rays, which hardly see H and put it too near the atom that it is bonded to.", "Measured: volume 9.97 Å³/atom (293 K, diffraction)."], "structure": {"cell": {"a": 7.572, "b": 12.256, "c": 7.812, "beta": 91.34}, "sites": [["Cd", "4e", 0.1746, 0.0907, 0.0783], ["H", "4e", 0.0377, 0.0052, 0.6751], ["H", "4e", 0.0209, 0.1078, 0.4009], ["H", "4e", 0.2406, 0.6239, 0.2318], ["H", "4e", 0.2957, 0.1635, 0.7611], ["H", "4e", 0.3169, 0.6753, 0.7585], ["H", "4e", 0.3652, 0.0444, 0.7913], ["H", "4e", 0.347, 0.6174, 0.037], ["H", "4e", 0.4165, 0.6795, 0.5615], ["C", "4e", 0.1375, 0.691, 0.5516], ["C", "4e", 0.3132, 0.7183, 0.6355], ["C", "4e", 0.3465, 0.661, 0.1595], ["C", "4e", 0.4838, 0.1338, 0.2459], ["O", "4e", 0.0211, 0.7391, 0.0195], ["O", "4e", 0.0635, 0.0428, 0.3404], ["O", "4e", 0.1124, 0.5907, 0.5135], ["O", "4e", 0.2572, 0.0905, 0.7963], ["O", "4e", 0.3708, 0.2073, 0.21], ["O", "4e", 0.4581, 0.0363, 0.1995]], "relaxed_in": "r²SCAN+rVV10", "before_relaxation": {"source": "a measured one from the Crystallography Open Database", "space_group": "P2_1/c", "cell": {"a": 7.713, "b": 12.231, "c": 8.056, "beta": 94.71}, "sites": [["Cd", "4e", 0.1761, 0.0874, 0.0835], ["H", "4e", 0.012, 0.001, 0.675], ["H", "4e", 0.047, 0.098, 0.392], ["H", "4e", 0.2564, 0.6262, 0.2017], ["H", "4e", 0.278, 0.1562, 0.787], ["H", "4e", 0.316, 0.6887, 0.7462], ["H", "4e", 0.348, 0.053, 0.803], ["H", "4e", 0.3529, 0.6327, 0.0387], ["H", "4e", 0.3954, 0.685, 0.5738], ["C", "4e", 0.1325, 0.6928, 0.5518], ["C", "4e", 0.3078, 0.7201, 0.6352], ["C", "4e", 0.3499, 0.6626, 0.1499], ["C", "4e", 0.482, 0.1353, 0.2526], ["O", "4e", 0.0185, 0.7385, 0.0162], ["O", "4e", 0.071, 0.0424, 0.3376], ["O", "4e", 0.1054, 0.5922, 0.5168], ["O", "4e", 0.2576, 0.0909, 0.815], ["O", "4e", 0.3664, 0.2057, 0.2216], ["O", "4e", 0.4603, 0.0387, 0.2005]]}}, "notes_on_the_results": {"notes": ["DFT reaches this structure both by itself and after a learned potential has taken the relaxation's first steps. No distortion of lower symmetry was looked for, except any that an order of spins or orbitals brings, so the crystal may be unstable against one.", "Through its 7 O, Cd shares an edge with 1 Cd. That count leaves out C.", "The strongest bonds, judged by their lengths, form layers, and the shortest contact between those is H–O at 1.66 Å. Between atoms other than H it is O–O at 2.66 Å.", "The relaxed crystal is itself among the listed phases, and the Materials Project or the COD lists a sample in its space group.", "No moments survive from a start with parallel spins.", "The band gap is indirect, from a point near k = (0.22, 0, 0.48) to Γ. The least direct gap lies at Γ. Here k is in the reciprocal axes of the conventional cell."]}, "run_times": {"relaxation_and_ground_state": ["The learned potential PET-MAD, first guess at the structure, which DFT may not use (76 atoms): 25 s on 4 vCPUs (Intel Xeon).", "r²SCAN+rVV10 single point, 2 runs (76 atoms, 12 k-points, spin-polarised): 17 to 18 s each on 16 vCPUs (AMD EPYC).", "r²SCAN+rVV10 relaxation, 4 runs (76 atoms): from 24 s (8 k-points, 9 steps) to 41 s (12 k-points, 14 steps) on 16 vCPUs (AMD EPYC), summing to 2.2 min.", "r²SCAN+rVV10 single point with band energies, 2 runs (76 atoms, 16 k-points): 25 s (bands at 23 k-points) and 26 s (bands at 47 k-points) on 16 vCPUs (AMD EPYC).", "Together these used 59 vCPU-minutes."]}}